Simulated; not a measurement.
{"formula": "Ba2CaMnV2F14", "space_group": "C2/c", "property": "Bader charges", "method": {"name": "r²SCAN+U (U = 1.7 eV on Mn and 1 eV on V), with Bader's analysis of the density", "program": "our DFT code", "known_error": "In our tests on over 100 crystals, our DFT code's and VASP's mean charges of an element differed by 0.01 e in the median, and by about 0.3 e at most, in perchlorates, where our DFT code's match a calculation with all the electrons."}, "notes": ["Sites are numbered by element in the order of the structure's list, and are given only where an element's atoms differ by 0.05 e or more.", "A Bader charge is not an oxidation state: in a salt it's usually smaller, and in an alloy it also counts how the atoms share the space.", "Our own script averages the atoms' charges, and gives any maximum of the density on a bond between two like atoms of a non-metal or metalloid to those atoms.", "The remaining notes are on the crystal's structure and ground state.", "In our tests on five chlorides and bromides, the gap in r²SCAN with a U was up to 1.5 eV too narrow. We have tested no fluoride, whose gap may be several eV too narrow.", "r²SCAN+U can choose the wrong magnetic order, or give one to a crystal that really has none."], "structure": {"cell": {"a": 13.743, "b": 5.392, "c": 15.009, "beta": 91.88}, "sites": [["Ba", "8f", 0.1908, 0.4579, 0.1221], ["Ca", "4e", 0, 0.9458, 0.25], ["Mn", "4a", 0, 0, 0], ["V", "8f", 0.1207, 0.4983, 0.876], ["F", "8f", 0.009, 0.4003, 0.6562], ["F", "8f", 0.0567, 0.0968, 0.1235], ["F", "8f", 0.0867, 0.3182, 0.4855], ["F", "8f", 0.1253, 0.2223, 0.2981], ["F", "8f", 0.1292, 0.2045, 0.9522], ["F", "8f", 0.1611, 0.2806, 0.7754], ["F", "8f", 0.2476, 0.0528, 0.5881]], "relaxed_in": "r²SCAN+U (U = 1.7 eV on Mn and 1 eV on V)", "starting_structure": "a calculated one from the Materials Project"}, "values": {"mean_charges_e": {"Ba": 1.77, "Ca": 1.7, "Mn": 1.67, "V": 2.1, "F": -0.79}, "charges_of_unlike_sites_e": {"F1": -0.78, "F2": -0.83, "F3": -0.8, "F4": -0.78, "F5": -0.8, "F6": -0.81, "F7": -0.77}, "mean_basin_volumes_Å3": {"Ba": 23.7, "Ca": 11.3, "Mn": 9.9, "V": 7.7, "F": 13.8}}, "ground_state": {"method": "r²SCAN+U", "program": "our DFT code", "energy_above_hull_meV_per_atom": 0, "magnetic_order": "antiferromagnetic"}, "run_times": {"this_property": ["Our DFT code, r²SCAN+U single point with Bader charges (80 atoms, 48 k-points, spin-polarised): 4.0 min on 32 vCPUs (AMD EPYC)."]}}